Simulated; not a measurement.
{"material": "amorphous Ti₉₀Si₁₀ oxide", "nominal_atomic_percent": {"O": 66.67, "Si": 3.33, "Ti": 30.0}, "how_its_cells_were_made": "The learned potential PET-MAD-S 1.6 cooled 6 melts of about 100 atoms (starting temperature 2800 to 3300 K) at 62 to 73 K/ps, with its pressure corrected to DFT's, to 45% of their starting temperature, and then to 300 K in a few ps. VASP, in r²SCAN+rVV10 without spin, then relaxed each glass's atoms and volume at 0 K. Springs kept the hot anions from pairing. So fast a quench leaves more disorder than a real glass has, and the composition may really crystallise or unmix.", "cell": "Number 6 of 6. One cell's values scatter about the glass's.", "atoms_in_the_cell": {"O": 66, "Si": 3, "Ti": 30}, "structure": {"method": "A learned potential's quench, last relaxed in r²SCAN+rVV10 by our DFT code.", "cubic_cell_side_angstrom": 10.572, "positions_angstrom": {"O": [[3.16, 10.45, 2.98], [3.64, 5.27, 2.42], [6.76, 1.53, 8.69], [5.65, 5.01, 5.82], [3.98, 1.66, 9.71], [9.23, 5.03, 5.19], [5.75, 3.69, 3.52], [10.31, 4.49, 8.56], [7.62, 5.24, 2.25], [8.02, 10.45, 5.37], [6.02, 9.82, 7.02], [1.11, 1.6, 2.48], [2.02, 1.32, 7.86], [3.31, 3.56, 4.55], [7.81, 7.29, 4.27], [6.9, 6.3, 9.26], [10.51, 5.8, 0.09], [3.47, 2.63, 1.97], [5.26, 6.64, 3.44], [3.17, 5.96, 5.22], [10.12, 6.45, 2.7], [8.58, 9.47, 8.0], [5.82, 3.91, 8.53], [0.88, 9.19, 4.18], [9.82, 3.54, 1.74], [2.5, 3.67, 8.83], [8.71, 7.36, 10.4], [6.56, 7.45, 6.73], [7.37, 8.45, 1.87], [5.88, 6.69, 0.9], [5.96, 8.76, 9.25], [8.08, 2.55, 3.08], [9.56, 6.81, 7.88], [5.87, 9.1, 4.35], [9.39, 8.36, 5.67], [4.85, 1.21, 3.98], [0.93, 3.61, 6.3], [1.74, 7.7, 1.11], [3.79, 8.35, 6.06], [9.04, 2.55, 7.12], [1.28, 8.24, 6.79], [10.24, 1.75, 4.86], [2.83, 7.84, 3.33], [1.52, 10.17, 0.92], [1.9, 4.49, 0.75], [4.68, 6.44, 8.16], [0.83, 6.39, 5.12], [4.67, 8.86, 1.71], [2.21, 1.24, 5.12], [1.94, 6.38, 8.74], [1.07, 4.29, 3.41], [3.42, 8.92, 8.7], [8.26, 4.26, 10.29], [3.7, 6.83, 0.0], [1.33, 1.92, 10.32], [6.65, 2.41, 5.82], [9.33, 0.17, 3.26], [7.94, 4.74, 7.51], [7.67, 9.96, 10.49], [0.05, 10.55, 6.63], [9.85, 8.97, 1.68], [6.5, 2.58, 0.78], [9.69, 1.0, 0.99], [0.47, 8.5, 9.48], [4.5, 4.22, 0.14], [6.75, 0.38, 2.51]], "Si": [[3.38, 4.1, 1.36], [2.49, 2.08, 9.18], [0.77, 1.01, 0.95]], "Ti": [[6.92, 6.83, 2.74], [0.32, 4.96, 1.9], [2.33, 7.91, 9.64], [5.54, 2.61, 9.84], [7.01, 8.04, 0.02], [8.37, 10.2, 1.63], [1.31, 4.89, 9.46], [7.22, 8.85, 5.56], [7.23, 2.87, 7.42], [7.89, 3.67, 1.41], [3.97, 7.21, 1.92], [3.05, 1.69, 3.53], [9.82, 10.17, 5.03], [1.83, 4.66, 5.01], [7.09, 10.17, 8.58], [8.83, 5.71, 9.35], [1.02, 1.55, 6.36], [10.47, 7.77, 0.56], [4.61, 4.98, 4.31], [2.22, 7.77, 5.29], [6.28, 5.78, 7.29], [6.48, 2.16, 4.0], [5.14, 5.82, 9.89], [5.21, 10.09, 3.04], [1.78, 9.23, 2.58], [9.71, 4.18, 6.81], [10.22, 8.44, 7.6], [9.88, 1.93, 3.13], [9.64, 6.63, 4.52], [4.81, 8.42, 7.53]]}}, "density": {"method": "The volume that VASP's r²SCAN+rVV10 gave after the learned potential's quench.", "known_error": "It was 4% from the measured density (root mean square) in 45 oxide glasses and dense films.", "g_per_cm3": 3.62}, "thermal_conductivity": {"method": "Calculated by the harmonic theory of Allen and Feldman, in r²SCAN+rVV10 without spin, by our plane-wave PAW DFT code. That relaxed the cell's atoms again at its volume, to 0.003 eV/Å, and found its force constants by perturbation theory, at 500 eV and Γ. They were interpolated to 4×4×4 wavevectors, with the long-ranged forces of the Born charges. A mode's diffusivity sums its couplings to the others by the heat flux, and we gave that sum's delta function a Gaussian's standard deviation of 1.3 meV, which is four spacings of the lower half of the modes. The modes have Bose–Einstein statistics, and the structure is frozen at every temperature. Anharmonicity, the long free paths of sound waves, any electrons' heat and a film's interfaces are left out.", "known_error": "It usually reads low, and it failed its check on films. For about 55 bulk oxide glasses at room temperature, it gave a median 0.8 of the measured value, and 0.65 to 1.1 for eight in ten. About a quarter of those were measured as diffusivities, which we multiplied by our own heat capacities. For 19 oxide and nitride films the median was 0.8 too, but that range was 0.5 to 1.6, and it predicted the changes between one laboratory's films no better than assuming none. In–Zn and In–Ga–Zn oxides read 0.45 to 0.75, and no oxide of Hf or Zr could be checked. Other temperatures are nearly unchecked, and the cold values can be much lower still, as Si₃N₄'s was at 100 K.", "at_300_k_w_per_m_k": 1.1, "along_x_y_and_z_at_300_k_w_per_m_k": [1.22, 0.954, 1.11], "by_temperature_w_per_m_k": {"100 K": 0.492, "150 K": 0.722, "200 K": 0.889, "250 K": 1.01, "300 K": 1.1, "400 K": 1.21, "500 K": 1.27, "600 K": 1.31}}, "dielectric_response": {"method": "Perturbation theory in r²SCAN+rVV10 by our DFT code, on a shifted 2×2×2 mesh, with the ions' part from the harmonic modes at Γ. One soft mode can dominate that part in a cell.", "known_error": "These weren't themselves checked against measurements. In 356 oxide cells both constants were a median 2% above those of a method in VASP, whose static constant erred by about 25% against measured oxides. That one was 1.6 to 1.8 times too high for five of nine films with much La or Zr, and only 0.4 to 0.6 of the four highest measured constants, those of Nb₂O₅, SrTa₂O₆, LaLuO₃ and a bismuth borate.", "electronic_dielectric_constant": 4.99, "static_dielectric_constant": 25.4, "mean_born_charges_e": {"O": -2.51, "Si": 4.06, "Ti": 5.12}}, "run_times": ["r²SCAN+rVV10 relaxation, perturbation theory with a field and Allen–Feldman sums in our DFT code (99 atoms): 436 s on 16 vCPUs (AMD EPYC)."]}